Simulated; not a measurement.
{"material": "amorphous B₂O₃ on GaSb", "family": "amorphous insulators on silicon, germanium and other cubic channels", "design": {"channel": "GaSb", "host": "B", "guest": "B", "share": 0.3, "nitrogen": 0}, "what": "one periodic stack of amorphous B₂O₃ and GaSb(001), with two interfaces", "formula": "Ga48B80O132Sb40", "method": "A stack is periodic, with two abrupt interfaces on GaSb(001), and has no native oxide, interlayer, hydrogen or fixed charge. Both of the channel's faces end in Ga. The insulator has just enough extra anions to take the electrons of the faces' cut bonds. The insulator was melted and quenched between the faces by the learned potential PET-MAD, with every mass set to 25 u, under restraints that keep the channel whole, its back bonds free of anions, the anions apart and the film unpolarised. Then r²SCAN relaxed it for up to about eight steps at one k-point, with the channel's inner planes held, and lined up the two sides by the potentials at their atoms. The insulator's edges are medians over 6 cells of the glass alone, which PET-MAD quenched and r²SCAN relaxed. They are from PBE0 with 1/ε∞ of exact exchange, in one snapshot of PET-MAD's zero-point and 300 K vibrations. The channel's edges are HSE06's at r²SCAN's lattice, with the valence edge raised as spin–orbit coupling raises r²SCAN's. The code is our DFT code, but for the channel's lattice and spin–orbit shift and the glass's ε∞, which are VASP's.", "check_against_measurements": {"summary": "This method failed its check, against internal photoemission from one group on 12 channels and photoemission from seven groups on silicon. Between channels, a change in the insulator's conduction edge over the channel's valence edge was 0.68 eV off (root mean square), where 0.5 was allowed and predicting no change gives 0.70. A change of insulator was 0.69 eV off for electrons, against 0.64, and 0.87 for holes, against 0.92. Without silica, both were about twice as far off as predicting no change. Against internal photoemission, the conduction edges of insulators other than silica lay 0.5 eV too low on silicon, on average, and 0.5 eV too high on germanium. Barriers for holes were 0.7 eV too high on average, and Al₂O₃'s and HfO₂'s on silicon 0.9 to 2.3 eV too high. Nine of the alloy channels weren't compared, SiGe among them. The channel's gap, which the barrier for electrons subtracts, is unchecked, as are the density, the permittivity and the bonds.", "properties": {}}, "caveats": ["The potential feels no long-range field, and it sets where the ions near the interface end up, and so the interface's dipole. Melting eight pairs again in r²SCAN moved their mean barriers by up to 0.7 eV, and the standard errors leave that out.", "A stack has a gap if r²SCAN gives it over 0.3 eV at its one k-point. The others are averaged in, and the mean is unsound if they are the majority.", "By our own rule, a cell is partly crystallised if its cations' strongest Bragg peak is over half a perfect crystal's. Glassy ones have 0.15 to 0.4 of it, and some lie between.", "The hybrid's gaps of these glasses can miss those of real films by about 2 eV either way. Silica's is 9.9 eV against a measured 8.9 (Afanas'ev and Stesmans, 2000)."], "this_stack": {"electron_barrier_ev": 3.531, "hole_barrier_ev": 6.336, "r2scan_gap_at_one_k_point_ev": 1.228}, "mean_of_all_stacks": {"electron_barrier_ev": 4.149, "hole_barrier_ev": 5.718, "percent_with_a_gap": 80.0}, "partly_crystallised": false, "strongest_bragg_peak_of_the_cations": 0.113, "mean_atom_of_the_channel_faces": {"bonds_to_insulator_anions": 2.0, "bonds_to_insulator_cations": 0.125, "bonds_along_the_face": 0.0, "share_with_under_four_bonds": 0.0}, "largest_force_left_ev_angstrom": 0.087, "quench_ps": 14.7, "structure_from_learned_potential": {"lattice_angstrom": [[12.272, 0.0, 0.0], [0.0, 12.272, 0.0], [0.0, 0.0, 35.418]], "sites_fractional": [["Ga", 0.966, 0.9279, 0.4323], ["Ga", 0.221, 0.2398, 0.4423], ["Ga", 0.9996, 0.497, 0.4351], ["Ga", 0.2714, 0.7502, 0.4328], ["Ga", 0.4775, 0.9737, 0.4267], ["Ga", 0.7567, 0.2457, 0.4245], ["Ga", 0.53, 0.5332, 0.4235], ["Ga", 0.7437, 0.7348, 0.4284], ["Sb", 0.1213, 0.3685, 0.3919], ["Sb", 0.361, 0.1263, 0.3945], ["Sb", 0.126, 0.8549, 0.3887], ["Sb", 0.3792, 0.6287, 0.3841], ["Sb", 0.623, 0.3697, 0.3862], ["Sb", 0.8809, 0.1014, 0.3918], ["Sb", 0.6235, 0.8689, 0.387], ["Sb", 0.8732, 0.6107, 0.3886], ["Ga", 0.9991, 0.242, 0.3484], ["Ga", 0.2436, 0.9968, 0.348], ["Ga", 0.9943, 0.741, 0.3458], ["Ga", 0.2464, 0.4932, 0.3473], ["Ga", 0.4904, 0.2451, 0.3473], ["Ga", 0.7499, 0.9975, 0.346], ["Ga", 0.5007, 0.7507, 0.3429], ["Ga", 0.7461, 0.4945, 0.3448], ["Sb", 0.125, 0.125, 0.3032], ["Sb", 0.375, 0.375, 0.3032], ["Sb", 0.125, 0.625, 0.3032], ["Sb", 0.375, 0.875, 0.3032], ["Sb", 0.625, 0.125, 0.3032], ["Sb", 0.875, 0.375, 0.3032], ["Sb", 0.625, 0.625, 0.3032], ["Sb", 0.875, 0.875, 0.3032], ["Ga", 0.0, 0.0, 0.2599], ["Ga", 0.25, 0.25, 0.2599], ["Ga", 0.0, 0.5, 0.2599], ["Ga", 0.25, 0.75, 0.2599], ["Ga", 0.5, 0.0, 0.2599], ["Ga", 0.75, 0.25, 0.2599], ["Ga", 0.5, 0.5, 0.2599], ["Ga", 0.75, 0.75, 0.2599], ["Sb", 0.125, 0.375, 0.2166], ["Sb", 0.375, 0.125, 0.2166], ["Sb", 0.125, 0.875, 0.2166], ["Sb", 0.375, 0.625, 0.2166], ["Sb", 0.625, 0.375, 0.2166], ["Sb", 0.875, 0.125, 0.2166], ["Sb", 0.625, 0.875, 0.2166], ["Sb", 0.875, 0.625, 0.2166], ["Ga", 0.0, 0.25, 0.1732], ["Ga", 0.25, 0.0, 0.1732], ["Ga", 0.0, 0.75, 0.1732], ["Ga", 0.25, 0.5, 0.1732], ["Ga", 0.5, 0.25, 0.1732], ["Ga", 0.75, 0.0, 0.1732], ["Ga", 0.5, 0.75, 0.1732], ["Ga", 0.75, 0.5, 0.1732], ["Sb", 0.125, 0.125, 0.1299], ["Sb", 0.375, 0.375, 0.1299], ["Sb", 0.125, 0.625, 0.1299], ["Sb", 0.375, 0.875, 0.1299], ["Sb", 0.625, 0.125, 0.1299], ["Sb", 0.875, 0.375, 0.1299], ["Sb", 0.625, 0.625, 0.1299], ["Sb", 0.875, 0.875, 0.1299], ["Ga", 0.0, 0.0024, 0.0864], ["Ga", 0.2479, 0.2523, 0.0877], ["Ga", 0.0038, 0.4981, 0.0852], ["Ga", 0.253, 0.748, 0.0847], ["Ga", 0.5028, 0.9971, 0.0856], ["Ga", 0.7581, 0.2442, 0.086], ["Ga", 0.4976, 0.5033, 0.0877], ["Ga", 0.7497, 0.7528, 0.0862], ["Sb", 0.1447, 0.3877, 0.0425], ["Sb", 0.3686, 0.1234, 0.0468], ["Sb", 0.1116, 0.865, 0.0433], ["Sb", 0.3911, 0.6331, 0.0406], ["Sb", 0.6144, 0.3638, 0.0485], ["Sb", 0.8988, 0.1409, 0.0411], ["Sb", 0.6416, 0.8881, 0.0416], ["Sb", 0.8813, 0.6319, 0.0433], ["Ga", 0.0437, 0.2578, 0.9946], ["Ga", 0.22, 0.0137, 0.0079], ["Ga", 0.9658, 0.7798, 0.9932], ["Ga", 0.303, 0.4804, 0.9976], ["Ga", 0.4698, 0.267, 0.0034], ["Ga", 0.7972, 0.9955, 0.9997], ["Ga", 0.5399, 0.745, 0.9987], ["Ga", 0.7228, 0.5162, 0.016], ["O", 0.6164, 0.4838, 0.8199], ["O", 0.9586, 0.7469, 0.8276], ["B", 0.0597, 0.5027, 0.7299], ["B", 0.3335, 0.236, 0.8431], ["B", 0.5749, 0.0027, 0.8222], ["B", 0.294, 0.9689, 0.6439], ["O", 0.1554, 0.4126, 0.9215], ["O", 0.5896, 0.1021, 0.8394], ["O", 0.1193, 0.8287, 0.8826], ["O", 0.8603, 0.3488, 0.4359], ["O", 0.3129, 0.3071, 0.4858], ["O", 0.5412, 0.1806, 0.9699], ["O", 0.9917, 0.079, 0.5086], ["B", 0.9256, 0.6752, 0.8008], ["O", 0.4559, 0.4679, 0.4624], ["B", 0.8027, 0.9051, 0.7744], ["O", 0.1984, 0.832, 0.5085], ["O", 0.8668, 0.7322, 0.5058], ["O", 0.0887, 0.4609, 0.7683], ["O", 0.0328, 0.7254, 0.9523], ["O", 0.6592, 0.6226, 0.5863], ["O", 0.2894, 0.774, 0.5645], ["B", 0.597, 0.6266, 0.5546], ["B", 0.7008, 0.2772, 0.8884], ["O", 0.1128, 0.6387, 0.8995], ["O", 0.6988, 0.8086, 0.6974], ["O", 0.48, 0.6649, 0.7173], ["O", 0.7357, 0.4805, 0.9608], ["B", 0.9603, 0.9816, 0.5254], ["O", 0.2789, 0.088, 0.7235], ["B", 0.1322, 0.0799, 0.6573], ["O", 0.6372, 0.6619, 0.5201], ["O", 0.3398, 0.5272, 0.5905], ["O", 0.605, 0.5234, 0.7045], ["O", 0.7099, 0.1837, 0.9087], ["B", 0.3412, 0.1797, 0.9088], ["O", 0.0144, 0.9304, 0.8389], ["B", 0.509, 0.9014, 0.9395], ["B", 0.6212, 0.5665, 0.6174], ["O", 0.3894, 0.9472, 0.7525], ["B", 0.055, 0.6337, 0.9334], ["B", 0.2454, 0.4801, 0.923], ["O", 0.7162, 0.3777, 0.9052], ["O", 0.5921, 0.9064, 0.84], ["B", 0.2975, 0.197, 0.7278], ["B", 0.0185, 0.8511, 0.5776], ["B", 0.1658, 0.4668, 0.6675], ["B", 0.2912, 0.8151, 0.5289], ["B", 0.4479, 0.5504, 0.5883], ["B", 0.2029, 0.4813, 0.7828], ["B", 0.8969, 0.8293, 0.628], ["O", 0.1097, 0.801, 0.5899], ["B", 0.0927, 0.0998, 0.4924], ["O", 0.7063, 0.3765, 0.6846], ["B", 0.4307, 0.6827, 0.6833], ["B", 0.668, 0.4786, 0.6777], ["B", 0.4088, 0.2686, 0.5064], ["O", 0.0174, 0.5328, 0.9453], ["O", 0.6626, 0.7982, 0.8904], ["B", 0.2056, 0.1081, 0.9508], ["O", 0.0451, 0.8856, 0.4744], ["B", 0.5775, 0.5371, 0.8508], ["O", 0.5835, 0.5915, 0.7663], ["O", 0.64, 0.6242, 0.9838], ["B", 0.1883, 0.0971, 0.845], ["O", 0.4039, 0.1691, 0.5221], ["O", 0.8447, 0.574, 0.5411], ["B", 0.7362, 0.1815, 0.9468], ["B", 0.2085, 0.2707, 0.6678], ["O", 0.3028, 0.4323, 0.5349], ["O", 0.7547, 0.0856, 0.9622], ["O", 0.3687, 0.8622, 0.4469], ["B", 0.8539, 0.4894, 0.7897], ["B", 0.7807, 0.3462, 0.5992], ["O", 0.815, 0.4088, 0.5704], ["O", 0.6913, 0.5339, 0.6446], ["B", 0.3958, 0.5127, 0.8707], ["O", 0.4577, 0.0225, 0.5617], ["O", 0.2531, 0.7262, 0.6259], ["O", 0.4988, 0.3323, 0.5079], ["O", 0.0941, 0.156, 0.8494], ["O", 0.7607, 0.1353, 0.8123], ["B", 0.6522, 0.5275, 0.7868], ["O", 0.6414, 0.6264, 0.4531], ["O", 0.8411, 0.026, 0.6696], ["B", 0.6605, 0.8499, 0.7306], ["O", 0.9199, 0.2254, 0.8381], ["B", 0.8792, 0.3677, 0.4738], ["B", 0.6431, 0.2293, 0.5658], ["O", 0.7166, 0.842, 0.7641], ["O", 0.3636, 0.2477, 0.8792], ["O", 0.4904, 0.5912, 0.5552], ["O", 0.5593, 0.8967, 0.729], ["O", 0.8396, 0.8434, 0.4532], ["O", 0.5377, 0.1948, 0.5706], ["O", 0.3146, 0.4754, 0.8927], ["B", 0.1867, 0.8158, 0.738], ["B", 0.5218, 0.4285, 0.4896], ["O", 0.2274, 0.7021, 0.8509], ["O", 0.265, 0.2701, 0.7012], ["B", 0.9405, 0.8579, 0.8255], ["B", 0.9455, 0.9975, 0.6613], ["O", 0.8382, 0.98, 0.748], ["B", 0.2133, 0.765, 0.5925], ["O", 0.1909, 0.9863, 0.6561], ["O", 0.1907, 0.9901, 0.8548], ["O", 0.48, 0.8904, 0.6108], ["O", 0.7548, 0.5027, 0.7736], ["O", 0.6799, 0.2706, 0.851], ["O", 0.0249, 0.9387, 0.5533], ["B", 0.5906, 0.8762, 0.8772], ["B", 0.766, 0.3075, 0.6629], ["O", 0.2798, 0.1442, 0.8303], ["B", 0.5578, 0.5941, 0.7289], ["O", 0.9969, 0.4807, 0.5678], ["O", 0.0218, 0.649, 0.5346], ["O", 0.6865, 0.2867, 0.595], ["O", 0.0022, 0.3424, 0.9551], ["O", 0.6979, 0.1998, 0.4686], ["O", 0.9503, 0.4503, 0.481], ["B", 0.8227, 0.1251, 0.6866], ["B", 0.0632, 0.5608, 0.5541], ["O", 0.3482, 0.2351, 0.7596], ["O", 0.9117, 0.3941, 0.7839], ["O", 0.6896, 0.6207, 0.9166], ["O", 0.618, 0.4811, 0.4981], ["O", 0.2789, 0.416, 0.7684], ["O", 0.8292, 0.3468, 0.6337], ["O", 0.3568, 0.3202, 0.8189], ["O", 0.9161, 0.7109, 0.764], ["O", 0.8692, 0.1512, 0.7207], ["B", 0.4414, 0.8459, 0.644], ["B", 0.8684, 0.1621, 0.8119], ["O", 0.6996, 0.201, 0.5344], ["O", 0.1729, 0.0199, 0.4939], ["O", 0.3884, 0.3698, 0.9819], ["B", 0.3293, 0.3228, 0.782], ["B", 0.4255, 0.9762, 0.5947], ["O", 0.2642, 0.5451, 0.9533], ["O", 0.1728, 0.5587, 0.5596], ["B", 0.7363, 0.3774, 0.9429], ["O", 0.9054, 0.5691, 0.8102], ["O", 0.9683, 0.5591, 0.7253], ["B", 0.8626, 0.8349, 0.4927], ["B", 0.4912, 0.0977, 0.9517], ["O", 0.5009, 0.9598, 0.4777], ["O", 0.1628, 0.7193, 0.7353], ["O", 0.1097, 0.1908, 0.4718], ["O", 0.5039, 0.4897, 0.8751], ["B", 0.4692, 0.1284, 0.5513], ["B", 0.9114, 0.6535, 0.5282], ["O", 0.0755, 0.318, 0.812], ["O", 0.4215, 0.1175, 0.9226], ["O", 0.1046, 0.6016, 0.4443], ["B", 0.2674, 0.6136, 0.8332], ["O", 0.7511, 0.2862, 0.9639], ["O", 0.8295, 0.3094, 0.5019], ["B", 0.0591, 0.4289, 0.9409], ["O", 0.2041, 0.4658, 0.4769], ["O", 0.3344, 0.6307, 0.6766], ["O", 0.9687, 0.8975, 0.6469], ["B", 0.7905, 0.7656, 0.6822], ["O", 0.8674, 0.9298, 0.5128], ["B", 0.4205, 0.8855, 0.482], ["O", 0.2508, 0.0092, 0.9572], ["B", 0.5006, 0.9484, 0.7564], ["B", 0.6525, 0.6893, 0.8883], ["B", 0.6339, 0.5912, 0.4909], ["O", 0.5132, 0.5346, 0.6189], ["O", 0.9188, 0.8139, 0.5904], ["O", 0.8705, 0.8823, 0.9801], ["B", 0.2692, 0.5066, 0.5618], ["O", 0.9295, 0.1242, 0.7823], ["O", 0.1754, 0.5616, 0.6481], ["B", 0.6761, 0.169, 0.835], ["O", 0.0237, 0.0767, 0.665], ["O", 0.235, 0.1746, 0.9215], ["O", 0.3921, 0.8364, 0.5147], ["O", 0.8617, 0.6966, 0.7], ["B", 0.8865, 0.4865, 0.5606], ["O", 0.8094, 0.7835, 0.6445], ["O", 0.5467, 0.0042, 0.785], ["O", 0.6137, 0.6418, 0.8564], ["B", 0.1511, 0.7234, 0.8786], ["O", 0.5094, 0.9911, 0.9627], ["O", 0.33, 0.0138, 0.6107], ["O", 0.1341, 0.1404, 0.9799], ["O", 0.7599, 0.1985, 0.6688], ["B", 0.2723, 0.4095, 0.4991], ["O", 0.1285, 0.465, 0.7044], ["O", 0.8481, 0.8961, 0.8091], ["B", 0.0309, 0.2324, 0.8338], ["B", 0.2542, 0.6402, 0.65], ["B", 0.6832, 0.5818, 0.9511], ["B", 0.7428, 0.2375, 0.5012], ["B", 0.0198, 0.3879, 0.7901], ["B", 0.1089, 0.9152, 0.8592], ["B", 0.1928, 0.5757, 0.4654], ["O", 0.189, 0.3698, 0.6509], ["B", 0.9144, 0.6575, 0.7304], ["O", 0.3589, 0.8984, 0.6637], ["O", 0.2735, 0.6487, 0.4707], ["B", 0.8793, 0.083, 0.7506], ["O", 0.2014, 0.5658, 0.8059], ["O", 0.204, 0.9205, 0.7397], ["O", 0.505, 0.7981, 0.9527], ["O", 0.4795, 0.7496, 0.6569], ["O", 0.3693, 0.5746, 0.8392], ["B", 0.2962, 0.988, 0.7393], ["O", 0.1776, 0.1792, 0.6496], ["O", 0.518, 0.9213, 0.9011], ["B", 0.1389, 0.913, 0.4927]]}, "structure_after_r2scan": {"lattice_angstrom": [[12.272, 0.0, 0.0], [0.0, 12.272, 0.0], [0.0, 0.0, 35.418]], "sites_fractional": [["Ga", 0.9683, 0.9426, 0.4292], ["Ga", 0.2297, 0.2458, 0.4393], ["Ga", 0.0148, 0.511, 0.4325], ["Ga", 0.2764, 0.7606, 0.4327], ["Ga", 0.4822, 0.98, 0.4273], ["Ga", 0.7663, 0.2629, 0.4299], ["Ga", 0.534, 0.5427, 0.4246], ["Ga", 0.7445, 0.744, 0.4285], ["Sb", 0.1262, 0.3735, 0.3906], ["Sb", 0.367, 0.1301, 0.3941], ["Sb", 0.1289, 0.8623, 0.3887], ["Sb", 0.3823, 0.635, 0.3846], ["Sb", 0.6288, 0.3775, 0.3889], ["Sb", 0.8775, 0.1141, 0.3931], ["Sb", 0.624, 0.8741, 0.3869], ["Sb", 0.8764, 0.6195, 0.3897], ["Ga", 0.0007, 0.2458, 0.348], ["Ga", 0.2473, 0.001, 0.3474], ["Ga", 0.998, 0.7456, 0.3457], ["Ga", 0.2511, 0.4974, 0.3467], ["Ga", 0.4972, 0.2517, 0.3477], ["Ga", 0.7534, 0.0027, 0.3461], ["Ga", 0.5036, 0.754, 0.3424], ["Ga", 0.7511, 0.4993, 0.3454], ["Sb", 0.125, 0.125, 0.3032], ["Sb", 0.375, 0.375, 0.3032], ["Sb", 0.125, 0.625, 0.3032], ["Sb", 0.375, 0.875, 0.3032], ["Sb", 0.625, 0.125, 0.3032], ["Sb", 0.875, 0.375, 0.3032], ["Sb", 0.625, 0.625, 0.3032], ["Sb", 0.875, 0.875, 0.3032], ["Ga", 0.0, 0.0, 0.2599], ["Ga", 0.25, 0.25, 0.2599], ["Ga", 0.0, 0.5, 0.2599], ["Ga", 0.25, 0.75, 0.2599], ["Ga", 0.5, 0.0, 0.2599], ["Ga", 0.75, 0.25, 0.2599], ["Ga", 0.5, 0.5, 0.2599], ["Ga", 0.75, 0.75, 0.2599], ["Sb", 0.125, 0.375, 0.2166], ["Sb", 0.375, 0.125, 0.2166], ["Sb", 0.125, 0.875, 0.2166], ["Sb", 0.375, 0.625, 0.2166], ["Sb", 0.625, 0.375, 0.2166], ["Sb", 0.875, 0.125, 0.2166], ["Sb", 0.625, 0.875, 0.2166], ["Sb", 0.875, 0.625, 0.2166], ["Ga", 0.0, 0.25, 0.1732], ["Ga", 0.25, 0.0, 0.1732], ["Ga", 0.0, 0.75, 0.1732], ["Ga", 0.25, 0.5, 0.1732], ["Ga", 0.5, 0.25, 0.1732], ["Ga", 0.75, 0.0, 0.1732], ["Ga", 0.5, 0.75, 0.1732], ["Ga", 0.75, 0.5, 0.1732], ["Sb", 0.125, 0.125, 0.1299], ["Sb", 0.375, 0.375, 0.1299], ["Sb", 0.125, 0.625, 0.1299], ["Sb", 0.375, 0.875, 0.1299], ["Sb", 0.625, 0.125, 0.1299], ["Sb", 0.875, 0.375, 0.1299], ["Sb", 0.625, 0.625, 0.1299], ["Sb", 0.875, 0.875, 0.1299], ["Ga", 0.9994, 0.0022, 0.0872], ["Ga", 0.2455, 0.2544, 0.0887], ["Ga", 0.0046, 0.498, 0.0856], ["Ga", 0.2535, 0.7463, 0.0849], ["Ga", 0.5029, 0.9957, 0.0861], ["Ga", 0.7572, 0.2446, 0.0869], ["Ga", 0.4972, 0.5038, 0.0875], ["Ga", 0.7483, 0.7531, 0.0861], ["Sb", 0.143, 0.3862, 0.0424], ["Sb", 0.366, 0.1229, 0.049], ["Sb", 0.1099, 0.8634, 0.0445], ["Sb", 0.3871, 0.6283, 0.0392], ["Sb", 0.6146, 0.3626, 0.0485], ["Sb", 0.8922, 0.1362, 0.042], ["Sb", 0.6387, 0.8871, 0.0408], ["Sb", 0.8789, 0.6291, 0.0435], ["Ga", 0.0331, 0.2527, 0.9987], ["Ga", 0.2174, 0.0146, 0.0111], ["Ga", 0.9606, 0.7811, 0.9967], ["Ga", 0.3008, 0.4719, 0.9967], ["Ga", 0.4698, 0.2625, 0.0057], ["Ga", 0.7901, 0.9963, 0.9986], ["Ga", 0.5365, 0.7406, 0.9993], ["Ga", 0.7244, 0.5112, 0.015], ["O", 0.5744, 0.5013, 0.8226], ["O", 0.921, 0.7644, 0.8254], ["B", 0.0141, 0.4968, 0.7323], ["B", 0.3062, 0.2316, 0.8473], ["B", 0.5378, 0.9898, 0.8203], ["B", 0.2885, 0.9899, 0.63], ["O", 0.1264, 0.4037, 0.9291], ["O", 0.5473, 0.0929, 0.835], ["O", 0.0913, 0.8264, 0.8852], ["O", 0.8731, 0.3643, 0.4392], ["O", 0.3241, 0.3156, 0.4846], ["O", 0.544, 0.1633, 0.9767], ["O", 0.9959, 0.0971, 0.5061], ["B", 0.8875, 0.6902, 0.7996], ["O", 0.4616, 0.4836, 0.4649], ["B", 0.7848, 0.9362, 0.7705], ["O", 0.1918, 0.8431, 0.5071], ["O", 0.8459, 0.7594, 0.5055], ["O", 0.0414, 0.4375, 0.7682], ["O", 0.0269, 0.7245, 0.9557], ["O", 0.6362, 0.6357, 0.5903], ["O", 0.275, 0.7996, 0.5657], ["B", 0.5799, 0.6436, 0.5568], ["B", 0.6582, 0.2689, 0.8884], ["O", 0.0769, 0.6344, 0.8996], ["O", 0.6888, 0.8185, 0.6982], ["O", 0.4635, 0.6829, 0.7144], ["O", 0.7233, 0.4736, 0.9585], ["B", 0.958, 0.0008, 0.5214], ["O", 0.262, 0.093, 0.7132], ["B", 0.1292, 0.1034, 0.648], ["O", 0.6253, 0.6793, 0.5235], ["O", 0.3139, 0.5479, 0.587], ["O", 0.5604, 0.5149, 0.7112], ["O", 0.678, 0.1758, 0.908], ["B", 0.3405, 0.1742, 0.9113], ["O", 0.9909, 0.9389, 0.8423], ["B", 0.5011, 0.8914, 0.9393], ["B", 0.5889, 0.5836, 0.6205], ["O", 0.3583, 0.9402, 0.7405], ["B", 0.0325, 0.6324, 0.9361], ["B", 0.2171, 0.4677, 0.9239], ["O", 0.6743, 0.37, 0.9048], ["O", 0.574, 0.9003, 0.8389], ["B", 0.2693, 0.1983, 0.7254], ["B", 0.0032, 0.8685, 0.5746], ["B", 0.1363, 0.4861, 0.6707], ["B", 0.282, 0.8358, 0.5292], ["B", 0.4222, 0.5702, 0.5873], ["B", 0.1546, 0.4621, 0.7831], ["B", 0.8874, 0.853, 0.6272], ["O", 0.0877, 0.8073, 0.5873], ["B", 0.0971, 0.1139, 0.4895], ["O", 0.6447, 0.3768, 0.6801], ["B", 0.4091, 0.702, 0.6814], ["B", 0.6163, 0.4844, 0.6801], ["B", 0.418, 0.2794, 0.5052], ["O", 0.9936, 0.5338, 0.9496], ["O", 0.6527, 0.7961, 0.8888], ["B", 0.2032, 0.1079, 0.9536], ["O", 0.0382, 0.899, 0.4735], ["B", 0.5275, 0.5445, 0.8541], ["O", 0.5446, 0.6088, 0.7683], ["O", 0.6382, 0.6207, 0.9838], ["B", 0.1396, 0.1128, 0.8595], ["O", 0.4175, 0.1782, 0.5204], ["O", 0.835, 0.5936, 0.5371], ["B", 0.7203, 0.175, 0.9447], ["B", 0.1924, 0.2907, 0.6677], ["O", 0.3006, 0.4457, 0.532], ["O", 0.7535, 0.0811, 0.9587], ["O", 0.372, 0.8728, 0.4486], ["B", 0.8125, 0.5036, 0.7934], ["B", 0.765, 0.3888, 0.6037], ["O", 0.8147, 0.4468, 0.5774], ["O", 0.6468, 0.5558, 0.6518], ["B", 0.3435, 0.5055, 0.868], ["O", 0.4923, 0.0369, 0.5595], ["O", 0.2286, 0.7381, 0.6246], ["O", 0.5051, 0.3461, 0.5094], ["O", 0.0431, 0.1693, 0.8631], ["O", 0.7158, 0.1415, 0.809], ["B", 0.6107, 0.5435, 0.7897], ["O", 0.6456, 0.6408, 0.4565], ["O", 0.8386, 0.0551, 0.6622], ["B", 0.6434, 0.865, 0.7292], ["O", 0.8698, 0.2169, 0.8418], ["B", 0.8983, 0.3909, 0.4758], ["B", 0.6468, 0.2659, 0.5676], ["O", 0.6976, 0.8719, 0.7631], ["O", 0.3639, 0.2336, 0.8794], ["O", 0.472, 0.612, 0.5558], ["O", 0.5393, 0.9033, 0.7259], ["O", 0.838, 0.8609, 0.4501], ["O", 0.5482, 0.2159, 0.5686], ["O", 0.2609, 0.462, 0.8881], ["B", 0.1401, 0.8285, 0.7257], ["B", 0.5277, 0.4437, 0.4918], ["O", 0.1708, 0.6954, 0.846], ["O", 0.2374, 0.2829, 0.7031], ["B", 0.9178, 0.8762, 0.8237], ["B", 0.9436, 0.0225, 0.6565], ["O", 0.8113, 0.0121, 0.7431], ["B", 0.1937, 0.7806, 0.591], ["O", 0.1824, 0.0114, 0.638], ["O", 0.1465, 0.0073, 0.8716], ["O", 0.4787, 0.8968, 0.6059], ["O", 0.7138, 0.5183, 0.7774], ["O", 0.628, 0.2626, 0.8516], ["O", 0.0171, 0.9542, 0.5506], ["B", 0.5761, 0.8709, 0.8762], ["B", 0.7249, 0.3237, 0.6615], ["O", 0.224, 0.159, 0.8403], ["B", 0.5232, 0.6035, 0.7305], ["O", 0.993, 0.5097, 0.5635], ["O", 0.0085, 0.6736, 0.527], ["O", 0.6661, 0.3383, 0.5965], ["O", 0.9728, 0.3461, 0.9641], ["O", 0.714, 0.2288, 0.4766], ["O", 0.9721, 0.4725, 0.4804], ["B", 0.8091, 0.1491, 0.6799], ["B", 0.0548, 0.5853, 0.5448], ["O", 0.308, 0.2187, 0.7609], ["O", 0.8622, 0.4026, 0.7922], ["O", 0.6764, 0.6186, 0.9159], ["O", 0.6205, 0.4982, 0.5023], ["O", 0.2313, 0.3939, 0.7722], ["O", 0.8014, 0.379, 0.6401], ["O", 0.3317, 0.3057, 0.8196], ["O", 0.8771, 0.7203, 0.7623], ["O", 0.8542, 0.1788, 0.7142], ["B", 0.4276, 0.8597, 0.6378], ["B", 0.8217, 0.174, 0.8105], ["O", 0.7264, 0.2417, 0.5428], ["O", 0.1726, 0.0294, 0.4899], ["O", 0.3871, 0.3607, 0.982], ["B", 0.2911, 0.3054, 0.7843], ["B", 0.4381, 0.987, 0.5874], ["O", 0.259, 0.5309, 0.9515], ["O", 0.1652, 0.5803, 0.5463], ["B", 0.7131, 0.3708, 0.9409], ["O", 0.8676, 0.5859, 0.8112], ["O", 0.922, 0.5533, 0.7324], ["B", 0.8543, 0.8594, 0.4893], ["B", 0.4904, 0.0887, 0.9557], ["O", 0.5022, 0.9735, 0.479], ["O", 0.1007, 0.7373, 0.7276], ["O", 0.1197, 0.2073, 0.4712], ["O", 0.4511, 0.4884, 0.8743], ["B", 0.4882, 0.1436, 0.5485], ["B", 0.8974, 0.676, 0.5231], ["O", 0.0236, 0.3181, 0.819], ["O", 0.4223, 0.121, 0.9276], ["O", 0.1204, 0.6157, 0.4418], ["B", 0.2142, 0.6062, 0.8299], ["O", 0.737, 0.28, 0.9608], ["O", 0.8505, 0.3422, 0.5067], ["B", 0.0311, 0.4275, 0.9477], ["O", 0.2213, 0.4748, 0.4709], ["O", 0.3091, 0.6547, 0.6778], ["O", 0.9633, 0.9183, 0.6459], ["B", 0.7786, 0.7755, 0.6814], ["O", 0.8623, 0.9554, 0.5088], ["B", 0.419, 0.9029, 0.4837], ["O", 0.2493, 0.0099, 0.9605], ["B", 0.4657, 0.9415, 0.7516], ["B", 0.6271, 0.6892, 0.8909], ["B", 0.6333, 0.6086, 0.4941], ["O", 0.4808, 0.5524, 0.6196], ["O", 0.9019, 0.8419, 0.5893], ["O", 0.8659, 0.8815, 0.9816], ["B", 0.2569, 0.525, 0.5547], ["O", 0.8852, 0.1618, 0.7788], ["O", 0.1474, 0.5826, 0.6528], ["B", 0.6295, 0.1655, 0.8328], ["O", 0.0238, 0.0995, 0.6603], ["O", 0.2339, 0.1726, 0.9236], ["O", 0.3835, 0.8643, 0.5176], ["O", 0.8413, 0.6942, 0.697], ["B", 0.8819, 0.5139, 0.559], ["O", 0.8031, 0.8064, 0.6455], ["O", 0.4888, 0.98, 0.7861], ["O", 0.558, 0.6471, 0.8648], ["B", 0.1107, 0.7194, 0.8779], ["O", 0.5045, 0.979, 0.9632], ["O", 0.3383, 0.0301, 0.5987], ["O", 0.1309, 0.1417, 0.982], ["O", 0.7321, 0.2133, 0.6646], ["B", 0.2824, 0.4193, 0.4953], ["O", 0.0881, 0.4789, 0.7061], ["O", 0.842, 0.9306, 0.803], ["B", 0.9804, 0.2346, 0.842], ["B", 0.2281, 0.659, 0.6508], ["B", 0.674, 0.577, 0.9504], ["B", 0.7633, 0.2708, 0.5074], ["B", 0.9694, 0.3833, 0.7949], ["B", 0.0765, 0.9216, 0.8668], ["B", 0.2071, 0.5867, 0.463], ["O", 0.1679, 0.3919, 0.654], ["B", 0.8807, 0.6592, 0.7302], ["O", 0.3423, 0.9186, 0.6534], ["O", 0.284, 0.6612, 0.4719], ["B", 0.8505, 0.1159, 0.7457], ["O", 0.1507, 0.5547, 0.8023], ["O", 0.1736, 0.9288, 0.7234], ["O", 0.5007, 0.7876, 0.952], ["O", 0.4586, 0.7657, 0.6547], ["O", 0.3162, 0.569, 0.8369], ["B", 0.2706, 0.9885, 0.7262], ["O", 0.1782, 0.2029, 0.6452], ["O", 0.5033, 0.913, 0.9007], ["B", 0.1347, 0.9238, 0.49]]}, "definitions": "The barrier for holes is the channel's valence edge less the insulator's, and that for electrons is the insulator's conduction edge less the channel's. By our own rule, the glass's valence edge passes over one filled level for every 20 anions, which in oxides usually puts it 0.2 to 0.7 eV under the highest, and with nitrogen can put it further. Its conduction edge passes over up to as many empty levels that are spread over fewer than ten atoms.", "run_times": ["r²SCAN and HSE06 on the channel's crystal in our DFT code (8 atoms): 64 s on 16 vCPUs (AMD EPYC).", "melt, quench and vibrations of the glass with PET-MAD, 6 runs (130 atoms): 1,594 to 1,760 s each on 4 vCPUs (Intel Xeon).", "r²SCAN relaxation of the glass in our DFT code, 6 runs (130 atoms): 505 to 1,236 s each on 16 vCPUs (AMD EPYC, Intel Xeon).", "levels of the glass in our DFT code, once with HSE06 and twice with dielectric-dependent PBE0, 6 runs (130 atoms): 222 to 370 s each on 16 vCPUs (AMD EPYC, Intel Xeon).", "melt and quench of the insulator on the channel with PET-MAD, 10 runs (300 atoms): 920 to 3,719 s each on 16 vCPUs (AMD EPYC, Intel Xeon).", "r²SCAN relaxation of the stack in our DFT code, 10 runs (300 atoms): 306 to 922 s each on 16 vCPUs (AMD EPYC, Intel Xeon)."]}